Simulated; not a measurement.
{"formula": "NaHoP2O7", "space_group": "P2_1/c", "property": "relaxed structure and formation energy", "method": {"name": "r²SCAN", "program": "our DFT code", "known_error": "On compounds of trivalent lanthanides with 4f in the core in our tests, it missed measured volumes by 1.5% and five formation enthalpies by 0.1 eV per atom on average. Its competing phases and elements may have used one too. Put on one zero, their energies agreed within 0.13 meV per atom in nine of ten, but about one magnetic run in fifty ended in another state."}, "notes": ["A learned potential took the relaxation's first steps, and DFT finished it. No distortion of lower symmetry was looked for, except any that an order of spins or orbitals brings, so the crystal may be unstable against one.", "The hull is built from a list of measured and predicted phases of these elements, in the same method. Most of those were relaxed by a learned potential and then loosely by DFT, which in a few left the potential's cell as it was.", "A label such as P1 counts that element's sites, in the structure's order.", "The formation energy is relative to bcc Na, hcp Ho (taken without spin, though weak 5d moments would lower that metal by about 20 meV per atom in r²SCAN with 4f frozen), black P (measured enthalpies usually start from red P or else from white P, which lies higher) and O₂ molecules.", "Our list of phases has no other structure of this formula, so none was compared.", "Ho is calculated as trivalent, with its 4f electrons held in the core, so their moment and levels are left out. Its PAW file is pslibrary's, regenerated with an added f projector that was set by agreement with VASP.", "Holding 4f in the core leaves false steps in formation energy from one lanthanide to the next. In our tests against measurement, and relative to La₂O₃, the sesquioxides in plain r²SCAN are bound too weakly by 0.4 eV for each Pr, 0.25 for Nd and 0.1 for Sm, and too strongly by up to 0.1 for Tb to Er and 0.2 for Tm. Gd's and Lu's, with 4f in the valence, are 0.15 and 0.2 too weak on that scale. The steps are smaller in alloys. The energy above the hull mostly cancels these steps. A frozen 4f shell overstates the lanthanides' contraction. In our r²SCAN tests against measured cells, insulators' volumes were typically 2% too large with Pr or Nd and 1 to 2% too small with Dy to Tm, against 0.5% too large with Y, La or Lu.", "The gap in r²SCAN is usually too narrow, but the 4f levels that are left out, above all Pr's and Tb's, can really lie inside a wide gap, and make the real one narrower still."], "structure": {"cell": {"a": 8.632, "b": 5.366, "c": 13.977, "beta": 110.16}, "sites": [["Na", "4e", 0.0546, 0.2215, 0.3345], ["Ho", "4e", 0.2475, 0.2342, 0.6472], ["P", "4e", 0.189, 0.7153, 0.4775], ["P", "4e", 0.3132, 0.7444, 0.3122], ["O", "4e", 0.0295, 0.6981, 0.8968], ["O", "4e", 0.1878, 0.0642, 0.9972], ["O", "4e", 0.215, 0.5067, 0.273], ["O", "4e", 0.2162, 0.5299, 0.7553], ["O", "4e", 0.2367, 0.6348, 0.0747], ["O", "4e", 0.3315, 0.7285, 0.9301], ["O", "4e", 0.487, 0.7324, 0.3116]], "relaxed_in": "r²SCAN", "before_relaxation": {"source": "a calculated one from the Materials Project", "space_group": "P2_1/c", "cell": {"a": 8.614, "b": 5.352, "c": 13.927, "beta": 110.23}, "sites": [["Na", "4e", 0.0532, 0.2226, 0.3339], ["Ho", "4e", 0.2474, 0.2335, 0.6473], ["P", "4e", 0.1888, 0.7145, 0.4776], ["P", "4e", 0.3138, 0.7448, 0.3128], ["O", "4e", 0.0299, 0.6978, 0.8965], ["O", "4e", 0.1869, 0.0654, 0.9966], ["O", "4e", 0.2158, 0.5067, 0.2737], ["O", "4e", 0.2165, 0.5299, 0.7558], ["O", "4e", 0.236, 0.6373, 0.0753], ["O", "4e", 0.3318, 0.7288, 0.9309], ["O", "4e", 0.4876, 0.7334, 0.3123]]}}, "values": {"formation_energy_eV_per_atom": -2.893, "energy_above_hull_meV_per_atom": 19, "band_gap_eV": 6.2, "gap_is_direct": true, "least_direct_gap_eV": 6.2, "density_g_per_cm3": 3.96, "volume_Å3_per_atom": 13.81, "magnetic_order_without_4f_moments": "none", "dimensions_of_bonding": 3, "is_polar": false, "nearest_neighbours_Å": {"P–O": 1.5, "Ho–O": 2.17, "Na–O": 2.41}, "neighbours": {"Na": "10 O (6 at 2.41 to 2.61 and 4 at 3.09 to 3.34 Å) [2 more O at 3.71 to 3.74 Å]", "Ho": "6 O at 2.17 to 2.28 Å [HoO₆ octahedron, angles 76 to 104°]", "P1 and P2": "4 O at 1.50 to 1.61 Å", "O1 and O2": "1 P at 1.52 to 1.53 Å, 1 Ho at 2.26 Å and 1 Na at 2.45 Å", "O3 and O4": "1 P at 1.53 Å, 1 Ho at 2.27 to 2.28 Å and 2 Na at 2.41 to 2.61 Å", "O5": "1 P at 1.51 Å, 1 Ho at 2.21 Å and 1 Na at 3.22 Å", "O6": "2 P at 1.61 Å (126° apart)", "O7": "1 P at 1.50 Å and 1 Ho at 2.17 Å"}, "shortest_distances_of_other_pairs_Å": {"Na–P": 3.13, "Na–Na": 3.48, "Na–Ho": 3.56}, "lowest_mixture_of_other_formulas": [{"formula": "HoPO4", "space_group": "I4_1/amd", "share_of_atoms": 0.545, "formation_energy_eV_per_atom": -3.333, "structure_is_from": "the Materials Project"}, {"formula": "NaPO3", "space_group": "P-1", "share_of_atoms": 0.455, "formation_energy_eV_per_atom": -2.407, "structure_is_from": "the Materials Project"}], "energy_above_that_mixture_meV_per_atom": 19}, "notes_on_the_results": {"notes": ["Through its 10 O, Na shares faces with 2 Na and 2 Ho, edges with 1 Ho and 4 P, and corners with 2 Na, 1 Ho and 3 P. Through its 6 O, Ho shares faces with 2 Na, an edge with 1 Na, and corners with 1 Na and 6 P. Through its 4 O, P1 shares edges with 2 Na, and corners with 2 Na, 3 Ho and 1 P (P–O–P 126°). Through its 4 O, P2 shares edges with 2 Na, and corners with 1 Na, 3 Ho and 1 P (P–O–P 126°).", "The relaxed crystal is itself among the listed phases, one from the Materials Project, and the Materials Project or the COD lists a sample in its space group.", "No moments survive from a start with parallel spins.", "The band gap is direct, at Γ. The valence bands are as high at a point near k = (0.08, 0, −0.42), to within 0.01 eV. Here k is in the reciprocal axes of the conventional cell."]}, "run_times": {"relaxation_and_ground_state": ["The learned potential PET-OMat, first guess at the structure, which DFT may not use (44 atoms): 19 s on 4 vCPUs (AMD EPYC).", "Our DFT code, r²SCAN single point, 2 runs (44 atoms): 16 s (18 k-points, spin-polarised) and 25 s (60 k-points) on 16 vCPUs (AMD EPYC).", "Our DFT code, r²SCAN relaxation (44 atoms, 18 k-points, 8 steps): 26 s on 16 vCPUs (AMD EPYC).", "Our DFT code, r²SCAN single point with band energies, 2 runs (44 atoms, 18 k-points): 15 s (bands at 16 k-points) and 29 s (bands at 55 k-points) on 16 vCPUs (AMD EPYC).", "Together these used 31 vCPU-minutes."]}}